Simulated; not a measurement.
{"formula": "ZrPt9In2", "space_group": "P4/mmm", "property": "orbital make-up of the electronic states", "method": {"name": "r²SCAN, with Löwdin's projections of the states", "program": "our DFT code", "known_error": "In our tests on 61 crystals, our DFT code and VASP agreed within 0.05 eV on a centre and 1 point on a share nine times in ten, but another choice of orbitals often changes a share by 10 to 60% of itself, and typically moves a centre by 0.1 eV, or by 0.3 for an early metal's d and 0.7 for a metal's p."}, "notes": ["Our DFT code projects the states on free atoms' orbitals, made orthogonal by Löwdin's method, and our own script averages over energy, so counts and shares are approximate.", "A shell's centre is the mean energy of the middle 80% of its filled states, over all its element's atoms, and its marks are the means around their 10% and 90% points. Its count includes its share of the bonds, so a formally empty shell has one too.", "Energies are from the Fermi level, and states are counted down to −12 eV, or −17 for Zr 4d, In 5s and In 5p. A shell may have gaps between its marks, so its centre is a mean and needn't be a level. Weight in a distant band can pull a mark far out, and the centre too.", "Densities of states are of both spins, and are converged to about 5%, except beside narrow peaks and in dips. Those at the Fermi level are averaged over about 0.1 eV, so beside a steep edge they take in its tail.", "The rest of the states lies in shells that aren't named, such as most elements' outer s, or in no orbital, as between the atoms. Most metals' empty p shells aren't projected on, so their neighbours' counts and shares take in part of that weight.", "These states are calculated without spin–orbit coupling, which would split In 5p and Pt 5d."], "values": {"filled_shells": {"Zr 4d": {"electrons_per_atom": 2.9, "centre_eV": -3.64, "lower_mark_eV": -6.2, "upper_mark_eV": -0.9}, "Pt 5d": {"electrons_per_atom": 9.0, "centre_eV": -3.27, "lower_mark_eV": -5.6, "upper_mark_eV": -1.0}, "In 5s": {"electrons_per_atom": 1.2, "centre_eV": -6.29, "lower_mark_eV": -9.1, "upper_mark_eV": -0.8}, "In 5p": {"electrons_per_atom": 2.1, "centre_eV": -4.72, "lower_mark_eV": -7.6, "upper_mark_eV": -1.5}}, "states_at_the_fermi_level_per_eV_per_atom": 0.57, "mean_states_per_eV_per_atom_in_ranges_from_the_fermi_level": {"−1.5 to 0 eV": 0.85, "−0.3 to 0 eV": 0.73, "0 to 0.3 eV": 0.41, "0 to 1.5 eV": 0.24}, "shares_at_the_fermi_level_percent": {"Pt 5d": 87, "Zr 4d": 3, "In 5p": 2, "In 5s": 1, "the rest": 7}, "states_at_the_fermi_level_per_eV_per_atom_of_its_element": {"Zr 4d": 0.18, "Pt 5d": 0.66, "In 5s": 0.045, "In 5p": 0.053}}, "structure": {"cell": {"a": 4.023, "c": 12.012}, "sites": [["Zr", "1a", 0, 0, 0], ["Pt", "1c", 0.5, 0.5, 0], ["Pt", "2e", 0, 0.5, 0.5], ["Pt", "2h", 0.5, 0.5, 0.3329], ["Pt", "4i", 0, 0.5, 0.1642], ["In", "2g", 0, 0, 0.3352]], "relaxed_in": "r²SCAN", "starting_structure": "a calculated one from the Alexandria database"}, "ground_state": {"method": "r²SCAN", "program": "our DFT code", "energy_above_hull_meV_per_atom": 0, "magnetic_order": "none"}, "notes_on_the_results": {"notes": ["Within 1.5 eV of the Fermi level the density of states, per eV and atom and averaged over about 0.1 eV, is highest (1.27) at the lower end of that range. Within 1.5 eV of the Fermi level it is lowest (0.073) at +0.80 eV."]}, "run_times": {"this_property": ["Our DFT code, r²SCAN single point with density of states (12 atoms, 243 k-points, 1,536-point k-mesh for the density of states): 23 s on 16 vCPUs (AMD EPYC)."]}}